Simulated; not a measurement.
{"formula": "Ba3Sr6Ca2", "space_group": "C2/m", "property": "relaxed structure and formation energy", "method": {"name": "r²SCAN", "program": "dft", "known_error": "On alloys and other crystals with few anions or none in our tests, it missed measured formation enthalpies by 0.05 eV per atom and volumes by 1.5% on average. Its competing phases and elements may have used any of our builds. Put on one zero, their energies agreed within 0.13 meV per atom in nine of ten, but about one magnetic run in fifty ended in another state."}, "notes": ["A learned potential took the relaxation's first steps, and DFT finished it. No distortion of lower symmetry was looked for, except any that an order of spins or orbitals brings, so the crystal may be unstable against one.", "The hull is built from a list of measured and predicted phases of these elements, in the same method. Most of those were relaxed by a learned potential and then loosely by DFT, which in a few left the potential's cell as it was.", "The states at the Fermi level are averaged over about 0.1 eV.", "A label such as Ba1 counts that element's sites, in the structure's order.", "The formation energy is relative to bcc Ba, fcc Sr (ferromagnetic in r²SCAN, unlike the real metal; the moments lower that metal by about 8 meV per Sr atom) and fcc Ca.", "Our list of phases has no other structure of this formula, so none was compared."], "caution": "Some of these results are doubtful; see the notes after them.", "structure": {"cell": {"a": 21.4, "b": 4.087, "c": 14.283, "beta": 91.4}, "sites": [["Ba", "2a", 0, 0, 0], ["Ba", "4i", 0.3614, 0, 0.1801], ["Sr", "4i", 0.0397, 0, 0.2847], ["Sr", "4i", 0.3183, 0, 0.8875], ["Sr", "4i", 0.4054, 0, 0.4632], ["Ca", "4i", 0.2226, 0, 0.377]], "relaxed_in": "r²SCAN", "before_relaxation": {"source": "a calculated one from the Alexandria database", "space_group": "C2/m", "cell": {"a": 20.889, "b": 4.11, "c": 14.11, "beta": 90.89}, "sites": [["Ba", "2a", 0, 0, 0], ["Ba", "4i", 0.3621, 0, 0.1794], ["Sr", "4i", 0.0391, 0, 0.2871], ["Sr", "4i", 0.3182, 0, 0.8853], ["Sr", "4i", 0.4048, 0, 0.4641], ["Ca", "4i", 0.2238, 0, 0.3778]]}}, "values": {"formation_energy_eV_per_atom": 0.031, "energy_above_hull_meV_per_atom": 44, "cohesive_energy_eV_per_atom": 1.88, "band_gap_eV": 0.0, "states_at_fermi_level_per_eV_per_atom": 0.6, "unenhanced_sommerfeld_coefficient_mJ_per_K2_per_mol_of_atoms": 1.41, "density_g_per_cm3": 2.71, "volume_Å3_per_atom": 56.77, "magnetic_order": "antiferromagnetic", "kind_of_order_is_decided_in_this_method": true, "net_moment_μB_per_formula_unit": 0.0, "dimensions_of_bonding": 3, "is_polar": false, "nearest_neighbours_Å": {"Sr–Ca": 4.07, "Ba–Ba": 4.09, "Sr–Sr": 4.09}, "neighbours": {"Ba1": "6 Ba (2 at 4.09 and 4 at 4.47 Å) and 6 Sr (2 at 4.13 and 4 at 4.65 Å) [cuboctahedron]", "Ba2": "4 Ba (2 at 4.09 and 2 at 4.47 Å), 6 Sr at 4.13 to 4.55 Å and 1 Ca at 4.14 Å", "Sr1": "8 Sr at 4.09 to 4.45 Å, 1 Ca at 4.10 Å and 3 Ba (1 at 4.13 and 2 at 4.55 Å) [anticuboctahedron]", "Sr2": "4 Sr (2 at 4.09 and 2 at 4.45 Å), 5 Ba (1 at 4.26, 2 at 4.44 and 2 at 4.65 Å) and 2 Ca at 4.36 Å", "Sr3": "3 Ca (1 at 4.07 and 2 at 4.15 Å), 7 Sr at 4.09 to 4.39 Å and 1 Ba at 4.13 Å", "Ca": "6 Sr at 4.07 to 4.36 Å, 4 Ca (2 at 4.09 and 2 at 4.21 Å) and 1 Ba at 4.14 Å"}, "lowest_mixture_of_other_formulas": [{"formula": "Sr2Ca", "space_group": "P-3m1", "share_of_atoms": 0.545, "formation_energy_eV_per_atom": -0.01, "structure_is_from": "our own calculations"}, {"formula": "BaSr", "space_group": "C2/m", "share_of_atoms": 0.331, "formation_energy_eV_per_atom": -0.016, "structure_is_by_analogy": true}, {"formula": "Ba13Sr2", "space_group": "P-1", "share_of_atoms": 0.124, "formation_energy_eV_per_atom": -0.022, "structure_is_from": "Alexandria"}], "energy_above_that_mixture_meV_per_atom": 44}, "notes_on_the_results": {"notes": ["Only some starts reach its moments, and DFT often gives such a metal moments that the real one lacks, so this one's may not be real.", "In its magnetic order, a distortion shifts atoms by up to 0.08 Å, which is averaged out in the structure that is given."]}, "run_times": {"relaxation_and_ground_state": ["The learned potential PET-MAD, first guess at the structure, which DFT may not use (11 atoms): 17 s on 4 vCPUs (AMD EPYC).", "r²SCAN single point (11 atoms, 20 k-points, spin-polarised): 58 s on 4 vCPUs (AMD EPYC).", "r²SCAN single point, 14 runs (light settings): from 7 s (11 atoms, 81 k-points) to 3.2 min (22 atoms, 40 k-points, spin-polarised) on 16 vCPUs, summing to 19 min.", "r²SCAN relaxation, 8 runs: from 18 s (11 atoms, 144 k-points, 3 steps) to 8.0 min (44 atoms, 48 k-points, spin-polarised, 2 steps) on 16 vCPUs (AMD EPYC), summing to 27 min.", "r²SCAN single point with band energies (44 atoms, 48 k-points, bands at 44 k-points, spin-polarised): 9.3 min on 16 vCPUs (AMD EPYC).", "Together these used 15 vCPU-hours."]}}